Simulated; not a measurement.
{"formula": "Ba2MgAu4Sn3", "space_group": "P-4m2", "property": "Bader charges", "method": {"name": "r²SCAN, with Bader's analysis of the density", "program": "our DFT code", "known_error": "In our tests on over 100 crystals, our DFT code's and VASP's mean charges of an element differed by 0.01 e in the median, and by about 0.3 e at most, in perchlorates, where our DFT code's match a calculation with all the electrons."}, "notes": ["Sites are numbered by element in the order of the structure's list, and are given only where an element's atoms differ by 0.05 e or more.", "A Bader charge is not an oxidation state: in a salt it's usually smaller, and in an alloy it also counts how the atoms share the space.", "Our own script averages the atoms' charges, and gives any maximum of the density on a bond between two like atoms of a non-metal or metalloid to those atoms.", "Electrons between the atoms, as in an electride, count as an atom's unless the density has a maximum there.", "The values leave out spin–orbit coupling."], "values": {"mean_charges_e": {"Ba": 1.3, "Mg": 1.48, "Au": -1.2, "Sn": 0.23}, "charges_of_unlike_sites_e": {"Au1": -0.84, "Au2": -0.84, "Au3": -1.55, "Sn1": 0.13, "Sn2": 0.29}, "mean_basin_volumes_Å3": {"Ba": 27.2, "Mg": 8.0, "Au": 30.6, "Sn": 24.7}}, "structure": {"cell": {"a": 4.817, "c": 11.159}, "sites": [["Ba", "2g", 0, 0.5, 0.2596], ["Mg", "1a", 0, 0, 0], ["Au", "1c", 0.5, 0.5, 0.5], ["Au", "1d", 0, 0, 0.5], ["Au", "2g", 0, 0.5, 0.8756], ["Sn", "1b", 0.5, 0.5, 0], ["Sn", "2g", 0, 0.5, 0.6278]], "relaxed_in": "r²SCAN", "starting_structure": "a calculated one from the Alexandria database"}, "ground_state": {"method": "r²SCAN", "program": "our DFT code", "energy_above_hull_meV_per_atom": 13, "magnetic_order": "none"}, "run_times": {"this_property": ["Our DFT code, r²SCAN single point with Bader charges (10 atoms, 384 k-points): 42 s on 4 vCPUs (AMD EPYC)."]}}